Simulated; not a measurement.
{"formula": "Na3ReO5", "space_group": "P3_121", "property": "Raman spectrum", "method": {"name": "harmonic modes at Γ, from force constants, Born charges and Raman tensors by perturbation theory in r²SCAN, with Placzek's formula for a powder's areas at 532 nm and 300 K, off resonance", "program": "The DFT code, with our own scripts for the modes, their symmetries and their areas", "known_error": "In our tests on 40 insulators, half of 110 measured Raman lines were met within 1.4%, and nine in ten within 7%; the line of largest area was the one that is measured strongest in 8 of 10 crystals (whose spectra we took from memory), and no efficiency was set against a measured one."}, "notes": ["Strongest means of largest area. Widths aren't calculated, and a narrow line may stand taller.", "Only a few kinds of bond are examined in naming a mode's motion, so it may also stretch others.", "Polar modes are given at their transverse frequencies, with only the Raman area that is scattered within about 15 cm⁻¹ of those. Their longitudinal and oblique waves scatter at other frequencies, and are left out of the lines, the total and the shares.", "Stability away from Γ wasn't calculated.", "The values leave out spin–orbit coupling.", "The remaining notes are on the crystal's structure and ground state.", "A measured crystal that otherwise matches it is reported with a distortion to a lower symmetry, which the calculated one lacks.", "The gap in r²SCAN is typically 20 to 30% too narrow, by our tests."], "caution": "Some of these results are doubtful; see the notes after them.", "values": {"lines_allowed_by_symmetry": 38, "strongest_line_cm-1": 893, "strongest_line_percent_of_area": 35, "strongest_line_efficiency_1e-9_per_cm_per_sr": 210, "total_efficiency_1e-9_per_cm_per_sr": 600, "lines": [{"frequency_cm-1": 50, "symmetry": "E", "area_percent_of_strongest": 1, "kinetic_energy_and_motion": "Re 52%, O 28%, Na 20%; shifts ReO₅ groups"}, {"frequency_cm-1": 64, "symmetry": "A1", "area_percent_of_strongest": 5, "kinetic_energy_and_motion": "Re 62%, O 26%; shifts ReO₅ groups"}, {"frequency_cm-1": 89, "symmetry": "E", "area_percent_of_strongest": 2, "kinetic_energy_and_motion": "Re 58%, O 25%, Na 17%; shifts ReO₅ groups"}, {"frequency_cm-1": 94, "symmetry": "E", "area_percent_of_strongest": "<1", "kinetic_energy_and_motion": "Na 54%, O 29%, Re 17%"}, {"frequency_cm-1": 111, "symmetry": "E", "area_percent_of_strongest": 16, "kinetic_energy_and_motion": "Na 64%, O 33%"}, {"frequency_cm-1": 129, "symmetry": "E", "area_percent_of_strongest": 3, "kinetic_energy_and_motion": "Na 73%, O 21%"}, {"frequency_cm-1": 133, "symmetry": "A1", "area_percent_of_strongest": 10, "kinetic_energy_and_motion": "Na 69%, O 29%"}, {"frequency_cm-1": 143, "symmetry": "E", "area_percent_of_strongest": 9, "kinetic_energy_and_motion": "Na 67%, O 32%"}, {"frequency_cm-1": 153, "symmetry": "E", "area_percent_of_strongest": 3, "kinetic_energy_and_motion": "O 52%, Na 43%"}, {"frequency_cm-1": 154, "symmetry": "A1", "area_percent_of_strongest": 3, "kinetic_energy_and_motion": "O 66%, Na 33%"}, {"frequency_cm-1": 166, "symmetry": "E", "area_percent_of_strongest": 15, "kinetic_energy_and_motion": "O 80%, Na 16%; bends ReO₅ groups"}, {"frequency_cm-1": 173, "symmetry": "A1", "area_percent_of_strongest": 14, "kinetic_energy_and_motion": "O 72%, Na 22%"}, {"frequency_cm-1": 182, "symmetry": "E", "area_percent_of_strongest": 5, "kinetic_energy_and_motion": "O 62%, Na 36%; turns ReO₅ groups"}, {"frequency_cm-1": 191, "symmetry": "A1", "area_percent_of_strongest": "<1", "kinetic_energy_and_motion": "Na 95%"}, {"frequency_cm-1": 195, "symmetry": "E", "area_percent_of_strongest": 1, "kinetic_energy_and_motion": "Na 68%, O 29%"}, {"frequency_cm-1": 226, "symmetry": "E", "area_percent_of_strongest": 3, "kinetic_energy_and_motion": "Na 73%, O 20%"}, {"frequency_cm-1": 228, "symmetry": "E", "area_percent_of_strongest": 4, "kinetic_energy_and_motion": "Na 75%, O 23%"}, {"frequency_cm-1": 229, "symmetry": "A1", "area_percent_of_strongest": "<1", "kinetic_energy_and_motion": "Na 78%, O 19%"}, {"frequency_cm-1": 242, "symmetry": "E", "area_percent_of_strongest": 1, "kinetic_energy_and_motion": "Na 81%, O 16%"}, {"frequency_cm-1": 250, "symmetry": "E", "area_percent_of_strongest": "<1", "kinetic_energy_and_motion": "Na 80%, O 17%"}, {"frequency_cm-1": 259, "symmetry": "A1", "area_percent_of_strongest": "<1", "kinetic_energy_and_motion": "Na 89%"}, {"frequency_cm-1": 259, "symmetry": "E", "area_percent_of_strongest": "<1", "kinetic_energy_and_motion": "Na 85%"}, {"frequency_cm-1": 297, "symmetry": "E", "area_percent_of_strongest": 15, "kinetic_energy_and_motion": "O 84%; bends ReO₅ groups"}, {"frequency_cm-1": 354, "symmetry": "E", "area_percent_of_strongest": 1, "kinetic_energy_and_motion": "O 81%, Re 16%; bends ReO₅ groups"}, {"frequency_cm-1": 355, "symmetry": "E", "area_percent_of_strongest": "<1", "kinetic_energy_and_motion": "O 79%, Re 17%; bends ReO₅ groups"}, {"frequency_cm-1": 362, "symmetry": "A1", "area_percent_of_strongest": 2, "kinetic_energy_and_motion": "O 84%; bends ReO₅ groups"}, {"frequency_cm-1": 417, "symmetry": "E", "area_percent_of_strongest": 10, "kinetic_energy_and_motion": "O 92%; bends ReO₅ groups"}, {"frequency_cm-1": 454, "symmetry": "E", "area_percent_of_strongest": 7, "kinetic_energy_and_motion": "O 94%; bends ReO₅ groups"}, {"frequency_cm-1": 521, "symmetry": "A1", "area_percent_of_strongest": 4, "kinetic_energy_and_motion": "O 99%; bends ReO₅ groups"}, {"frequency_cm-1": 523, "symmetry": "E", "area_percent_of_strongest": 3, "kinetic_energy_and_motion": "O 99%; bends ReO₅ groups"}, {"frequency_cm-1": 685, "symmetry": "E", "area_percent_of_strongest": 23, "kinetic_energy_and_motion": "O 99%; stretches Re–O antisymmetrically"}, {"frequency_cm-1": 698, "symmetry": "A1", "area_percent_of_strongest": 8, "kinetic_energy_and_motion": "O 100%; stretches Re–O antisymmetrically"}, {"frequency_cm-1": 714, "symmetry": "E", "area_percent_of_strongest": 1, "kinetic_energy_and_motion": "O 92%; stretches Re–O antisymmetrically"}, {"frequency_cm-1": 795, "symmetry": "A1", "area_percent_of_strongest": 7, "kinetic_energy_and_motion": "O 90%; stretches Re–O antisymmetrically"}, {"frequency_cm-1": 805, "symmetry": "E", "area_percent_of_strongest": 5, "kinetic_energy_and_motion": "O 89%; stretches Re–O antisymmetrically"}, {"frequency_cm-1": 826, "symmetry": "E", "area_percent_of_strongest": 2, "kinetic_energy_and_motion": "O 89%; stretches Re–O antisymmetrically"}, {"frequency_cm-1": 893, "symmetry": "E", "area_percent_of_strongest": "<1", "kinetic_energy_and_motion": "O 100%; stretches Re–O symmetrically"}, {"frequency_cm-1": 893, "symmetry": "A1", "area_percent_of_strongest": 100, "kinetic_energy_and_motion": "O 100%; stretches Re–O symmetrically"}], "optical_modes_by_where_symmetry_allows_them": {"Raman": "12A1", "infrared": "14A2", "Raman and infrared": "26E"}, "mean_electronic_permittivity": 3.0}, "structure": {"cell": {"a": 5.492, "c": 13.563}, "sites": [["Na", "3a", 0.2772, 0, "1/3"], ["Na", "6c", 0.0755, 0.3771, 0.9175], ["Re", "3b", 0.3773, 0, "5/6"], ["O", "3b", 0.7003, 0, "5/6"], ["O", "6c", 0.1605, 0.8372, 0.9405], ["O", "6c", 0.1675, 0.6609, 0.7705]], "relaxed_in": "r²SCAN", "starting_structure": "a measured one from the Crystallography Open Database"}, "ground_state": {"method": "r²SCAN", "program": "dft", "energy_above_hull_meV_per_atom": 0, "magnetic_order": "none"}, "notes_on_the_results": {"notes": ["In the vibration at 893 cm⁻¹, with the largest move of an atom taken as 0.1 Å, the first-order changes of length include +0.07 to +0.10 Å for Re–O (1.77 to 1.84 Å long, and changing most at 1.77) and −0.07 to −0.01 Å for Na–O (2.30 to 2.50 Å long, and changing most at 2.31).", "For the three strongest lines, the sites with at least 15% of the kinetic energy are: O2 (38%), O1 (32%) and O3 (30%) in the A1 line at 893 cm⁻¹; O3 (66%) and O2 (31%) in the E line at 685 cm⁻¹; Na2 (63%) and O3 (19%) in the E line at 111 cm⁻¹. An element's sites are numbered in the structure's order.", "With a least direct gap of only 2.93 eV in r²SCAN, the Raman strengths are rough, and in our test a gap of 1.2 eV gave ZnO the wrong strongest line. They grow fast as a gap narrows, so any error in the gap shows in them, and a laser of 2.33 eV that is near the real gap, or above it, gives other strengths, by resonance.", "The remaining notes are on the crystal's structure and ground state.", "The crystal's relaxation began in space group P3_1 with 27 atoms in the primitive cell, and ended within 0.03 Å of the higher symmetry of space group P3_121."]}, "run_times": {"this_property": ["r²SCAN DFPT Γ-point phonons, permittivity and Born charges with their ground state (27 atoms, 50 k-points, further k-points of its own for the field's response): 56 s on 16 vCPUs (AMD EPYC).", "r²SCAN DFPT Raman tensors and χ⁽²⁾ with their ground state (27 atoms, 50 k-points, further k-points of its own for the field's response): 2.1 min on 16 vCPUs (Intel Xeon).", "Together these used 49 vCPU-minutes."]}}